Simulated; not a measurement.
{"material": "WSeTe on Mo₀.₇₅W₀.₂₅Te₂", "family": "stacked monolayers of transition-metal dichalcogenides", "design": {"first": "Mo0.75W0.25Te2", "second": "WSeTe"}, "what": "The band offsets of one monolayer on another. The barrier for an electron is the second sheet's conduction edge less the first's, and for a hole the first's valence edge less the second's. Where a sheet's two faces are of different elements, the one named last faces the other sheet. A polar sheet's free structure may be given either way up. No sheet's stability was tested. Structures are Cartesian, in Å.", "method": "Each free sheet is relaxed in r²SCAN+rVV10 within its structure type, after a rough relaxation in PBEsol. Its band edges against the vacuum are HSE06's, with r²SCAN's shift by spin–orbit coupling. A slightly strained common cell, relaxed in r²SCAN+rVV10, adds the dipole that joining makes. It stands for a twisted or incommensurate stack, on which the spacing and binding depend. The sheets' mixing of states and screening of each other are left out, as are excitons, and an alloy is one ordered cell. All is in VASP, without spin polarisation.", "check_against_measurements": {"summary": "Five measured barriers for electrons, all between dichalcogenides of Mo, W or Pt, were missed by 0.07 eV on average, and the difference between two that share a sheet by 0.13 eV, against 0.29 for predicting no change. Three are differences of excitons' energies that neglect their binding, so are probably too small (Baranowski 2017, Catanzaro 2023, Zhao 2024), one is converted from a valence offset (Li 2021, with Goryca 2019's gaps), and the only one from tunnelling spectra was missed by 0.26 eV (Zhang 2025). No polar sheet, no sheet of Zr, Hf or Pd, and no gap or binding energy was checked.", "properties": {"barrier for electrons": {"bar": "missed, with only five measured junctions and four independent changes, where it asks for six of each (their error in a change was 0.13 eV, against 0.29 for predicting none)", "least_change_taken_as_resolved": "0.3 eV"}}, "failed": {"barrier for holes": "an error in a change of 1.12 eV, against a bar of 0.35 and 1.07 for predicting no change, mostly through three doubtful measurements among nine"}}, "warnings": ["The telluride alloy is in its prismatic form. Grown crystals with over about 8% of W are distorted semimetals instead (Rhodes et al., arXiv:1610.02480)."], "caution": "Some of these results are doubtful; see the notes after them.", "first": {"name": "Mo0.75W0.25Te2", "formula": "Mo3WTe8", "structure_type": "trigonal prisms, with the metals ordered in a 2×2 cell", "edges_against_the_facing_vacuum_eV": {"r2SCAN": {"valence": -4.986, "conduction": -3.826}, "HSE06": {"valence": -5.167, "conduction": -3.675}, "HSE06_with_spin_orbit_shift": {"valence": -5.002, "conduction": -3.675}}, "edges_in_this_cell's_zone": ["K", "K"], "gap_eV": 1.328, "least_direct_gap_eV": 1.328, "vacuum_rise_from_far_to_facing_side_eV": 0.0, "before_relaxing": {"symbols": ["Te", "Mo", "Te", "Te", "Mo", "Te", "Te", "Mo", "Te", "Te", "W", "Te"], "cell": [[7.1788, 0.0, 0.0], [-3.5894, 6.217023, 0.0], [0.0, 0.0, 17.58497]], "positions": [[0.0, 2.072341, 7.0], [0.0, 0.0, 8.792485], [0.0, 2.072341, 10.58497], [-1.7947, 5.180853, 7.0], [-1.7947, 3.108512, 8.792485], [-1.7947, 5.180853, 10.58497], [3.5894, 2.072341, 7.0], [3.5894, 0.0, 8.792485], [3.5894, 2.072341, 10.58497], [1.7947, 5.180853, 7.0], [1.7947, 3.108512, 8.792485], [1.7947, 5.180853, 10.58497]]}, "relaxed": {"symbols": ["Te", "Mo", "Te", "Te", "Mo", "Te", "Te", "Mo", "Te", "Te", "W", "Te"], "cell": [[7.085791, 0.0, 0.0], [-3.542896, 6.136475, 0.0], [0.0, 0.0, 17.594649]], "positions": [[-0.000804, 2.045028, 7.001864], [-3.540286, 6.134969, 8.797324], [-0.000804, 2.045028, 10.592785], [-1.771448, 5.113729, 7.0], [-1.771448, 3.071251, 8.797324], [-1.771448, 5.113729, 10.594649], [3.543699, 2.045028, 7.001864], [-0.00261, 6.134969, 8.797324], [3.543699, 2.045028, 10.592785], [1.771448, 5.114657, 7.001864], [1.771448, 3.068238, 8.797324], [1.771448, 5.114657, 10.592785]]}}, "second": {"name": "WSeTe", "formula": "WTeSe", "structure_type": "trigonal prisms, like MoS₂", "edges_against_the_facing_vacuum_eV": {"r2SCAN": {"valence": -4.731, "conduction": -3.255}, "HSE06": {"valence": -4.903, "conduction": -3.104}, "HSE06_with_spin_orbit_shift": {"valence": -4.648, "conduction": -3.154}}, "edges_in_this_cell's_zone": ["K", "K"], "gap_eV": 1.493, "least_direct_gap_eV": 1.493, "vacuum_rise_from_far_to_facing_side_eV": -0.772, "before_relaxing": {"symbols": ["Se", "W", "Te"], "cell": [[3.3667, 0.0, 0.0], [-1.68335, 2.915648, 0.0], [0.0, 0.0, 17.626594]], "positions": [[-0.0, 1.943765, 7.0], [0.0, 0.0, 8.681272], [-0.0, 1.943765, 10.626594]]}, "relaxed": {"symbols": ["Se", "W", "Te"], "cell": [[3.420132, 0.0, 0.0], [-1.710066, 2.961921, 0.0], [0.0, 0.0, 17.471381]], "positions": [[-0.0, 1.974614, 7.0], [-0.0, 0.0, 8.614194], [-0.0, 1.974614, 10.471381]]}}, "alignment": "type II, with electrons in Mo₀.₇₅W₀.₂₅Te₂ and holes in WSeTe, 1.03 eV apart", "barriers_from_first_into_second_eV": {"electron": 0.463, "hole": -0.298}, "stack": {"principal_strains": [[0.0024, 0.0024], [-0.0024, -0.0024]], "spacing_A": 3.918, "rigid_binding_meV_per_A2": 17.36, "rise_of_second_sheet_by_the_dipole_eV": -0.057, "before_relaxing": {"symbols": ["Te", "Mo", "Te", "Te", "Mo", "Te", "Te", "Mo", "Te", "Te", "W", "Te", "Te", "Mo", "Te", "Te", "Mo", "Te", "Te", "Mo", "Te", "Te", "W", "Te", "Te", "Mo", "Te", "Te", "Mo", "Te", "Te", "Mo", "Te", "Te", "W", "Te", "Se", "W", "Te", "Se", "W", "Te", "Se", "W", "Te", "Se", "W", "Te", "Se", "W", "Te", "Se", "W", "Te", "Se", "W", "Te", "Se", "W", "Te", "Se", "W", "Te", "Se", "W", "Te", "Se", "W", "Te", "Se", "W", "Te", "Se", "W", "Te"], "cell": [[12.30224, 0.0, 0.0], [-6.15112, 10.654053, 0.0], [0.0, 0.0, 24.64803]], "positions": [[2.049909, 7.103507, 7.001864], [6.149611, 10.651436, 8.797324], [2.049909, 7.103507, 10.592785], [5.125933, 8.878377, 7.0], [3.078581, 8.878377, 8.797324], [5.125933, 8.878377, 10.594649], [2.049909, 3.550545, 7.001864], [6.149611, 7.105317, 8.797324], [2.049909, 3.550545, 10.592785], [5.126864, 5.327026, 7.001864], [3.075561, 5.327026, 8.797324], [5.126864, 5.327026, 10.592785], [2.049909, 0.000806, 7.001864], [6.149611, 3.548735, 8.797324], [2.049909, 0.000806, 10.592785], [5.125933, 1.775675, 7.0], [3.078581, 1.775675, 8.797324], [5.125933, 1.775675, 10.594649], [8.201029, 7.101896, 7.001864], [6.149611, 0.002616, 8.797324], [8.201029, 7.101896, 10.592785], [-1.024257, 8.878376, 7.001864], [-3.075559, 8.878377, 8.797324], [-1.024257, 8.878376, 10.592785], [8.201029, 3.552157, 7.001864], [-0.00151, 7.100085, 8.797324], [8.201029, 3.552157, 10.592785], [-1.025187, 5.327026, 7.0], [-3.072539, 5.327026, 8.797324], [-1.025187, 5.327026, 10.594649], [2.049909, 10.653247, 7.001864], [-0.00151, 3.553967, 8.797324], [2.049909, 10.653247, 10.592785], [-1.024257, 1.775675, 7.001864], [9.226681, 1.775675, 8.797324], [-1.024257, 1.775675, 10.592785], [8.826936, 1.262723, 17.64803], [10.246425, 2.628628, 16.033836], [8.826936, 1.262723, 14.176649], [6.46112, 3.721351, 17.64803], [7.880609, 5.087255, 16.033836], [6.46112, 3.721351, 14.176649], [5.514794, 0.443181, 17.64803], [6.934283, 1.809085, 16.033836], [5.514794, 0.443181, 14.176649], [4.095305, 6.179978, 17.64803], [5.514794, 7.545883, 16.033836], [4.095305, 6.179978, 14.176649], [3.148979, 2.901808, 17.64803], [4.568468, 4.267713, 16.033836], [3.148979, 2.901808, 14.176649], [-3.948468, 10.277691, 17.64803], [3.622142, 0.989543, 16.033836], [-3.948468, 10.277691, 14.176649], [1.729489, 8.638606, 17.64803], [3.148979, 10.00451, 16.033836], [1.729489, 8.638606, 14.176649], [0.783163, 5.360436, 17.64803], [2.202652, 6.72634, 16.033836], [0.783163, 5.360436, 14.176649], [-0.163163, 2.082266, 17.64803], [1.256326, 3.44817, 16.033836], [-0.163163, 2.082266, 14.176649], [5.041631, 9.458148, 17.64803], [0.31, 0.17, 16.033836], [5.041631, 9.458148, 14.176649], [-1.582652, 7.819063, 17.64803], [-0.163163, 9.184968, 16.033836], [-1.582652, 7.819063, 14.176649], [9.773262, 4.540893, 17.64803], [-1.109489, 5.906798, 16.033836], [9.773262, 4.540893, 14.176649], [7.407446, 6.999521, 17.64803], [-3.475305, 8.365425, 16.033836], [7.407446, 6.999521, 14.176649]]}, "relaxed": {"symbols": ["Te", "Mo", "Te", "Te", "Mo", "Te", "Te", "Mo", "Te", "Te", "W", "Te", "Te", "Mo", "Te", "Te", "Mo", "Te", "Te", "Mo", "Te", "Te", "W", "Te", "Te", "Mo", "Te", "Te", "Mo", "Te", "Te", "Mo", "Te", "Te", "W", "Te", "Se", "W", "Te", "Se", "W", "Te", "Se", "W", "Te", "Se", "W", "Te", "Se", "W", "Te", "Se", "W", "Te", "Se", "W", "Te", "Se", "W", "Te", "Se", "W", "Te", "Se", "W", "Te", "Se", "W", "Te", "Se", "W", "Te", "Se", "W", "Te"], "cell": [[12.30224, 0.0, 0.0], [-6.15112, 10.654053, 0.0], [0.0, 0.0, 24.986782]], "positions": [[2.049782, 7.103681, 7.002326], [6.148487, 10.650686, 8.793938], [2.050609, 7.101548, 10.591645], [5.126008, 8.878395, 7.0], [3.078516, 8.877391, 8.795353], [5.126411, 8.874527, 10.58643], [2.04976, 3.5504, 7.002219], [6.150217, 7.104639, 8.794559], [2.047382, 3.55175, 10.589887], [5.127121, 5.32714, 7.002218], [3.075653, 5.326863, 8.794726], [5.128976, 5.32451, 10.589905], [2.049696, 0.00084, 7.00218], [6.149796, 3.54828, 8.794849], [2.048987, 0.003933, 10.583105], [5.125889, 1.775595, 7.000301], [3.07893, 1.777067, 8.794786], [5.126034, 1.778247, 10.592561], [8.201183, 7.101798, 7.002321], [6.149298, 0.00382, 8.79499], [8.204858, 7.101687, 10.586272], [-1.024196, 8.87843, 7.002532], [-3.074564, 8.878961, 8.796423], [-1.021758, 8.881826, 10.58958], [8.201183, 3.552307, 7.002633], [-0.00143, 7.099789, 8.796461], [8.200908, 3.551686, 10.591647], [-1.025173, 5.327014, 7.000364], [-3.071052, 5.326599, 8.795053], [-1.025582, 5.327913, 10.593886], [2.049733, 10.653062, 7.002596], [-0.002559, 3.55477, 8.795727], [2.048582, 10.651901, 10.590574], [-1.024076, 1.775456, 7.002415], [9.225629, 1.775243, 8.796621], [-1.028452, 1.774709, 10.587288], [8.826891, 1.263594, 17.985686], [10.247176, 2.629385, 16.368536], [8.828503, 1.26479, 14.505678], [6.461504, 3.721265, 17.985649], [7.879823, 5.086194, 16.368227], [6.459674, 3.72121, 14.504379], [5.514966, 0.443725, 17.986064], [6.934261, 1.808965, 16.367616], [5.515593, 0.439905, 14.505939], [4.095413, 6.179768, 17.9859], [5.513644, 7.546624, 16.370427], [4.092646, 6.182198, 14.506254], [3.149452, 2.901267, 17.985691], [4.568411, 4.26768, 16.36801], [3.150966, 2.900472, 14.506859], [-3.948668, 10.277932, 17.986325], [3.623383, 0.98925, 16.370055], [-3.947422, 10.274909, 14.514104], [1.729434, 8.6389, 17.985244], [3.148608, 10.005696, 16.369351], [1.728759, 8.63957, 14.505099], [0.783196, 5.360429, 17.985607], [2.201785, 6.72692, 16.368522], [0.784303, 5.360688, 14.504017], [-0.162985, 2.082258, 17.985922], [1.257446, 3.448726, 16.36929], [-0.158963, 2.083787, 14.51008], [5.04211, 9.45849, 17.986782], [0.309896, 0.170694, 16.371659], [5.040982, 9.461631, 14.512495], [-1.583213, 7.819055, 17.98613], [-0.1638, 9.184308, 16.368727], [-1.584125, 7.815582, 14.507169], [-2.529625, 4.540648, 17.985453], [-1.109207, 5.906257, 16.368748], [-2.528724, 4.54123, 14.504864], [7.407171, 6.999031, 17.986014], [-3.475355, 8.363789, 16.371248], [7.403404, 6.999297, 14.51103]]}}, "notes_on_the_results": {"warnings": ["One barrier is too near zero for this method to settle the type of alignment."]}, "run_times": ["r²SCAN+rVV10 relaxation of a free sheet in VASP, on 5×5 k-points (12 atoms): 1,678 s on 16 vCPUs (AMD EPYC).", "r²SCAN and HSE06 bands of a free sheet in VASP, on 6×6 k-points (12 atoms): 240 s on 60 vCPUs (AMD EPYC).", "r²SCAN bands of a free sheet with spin–orbit coupling in VASP, on 6×6 k-points (12 atoms): 184 s on 60 vCPUs (Intel Xeon).", "r²SCAN+rVV10 relaxation of a free sheet in VASP, on 9×9 k-points (3 atoms): 325 s on 16 vCPUs (Intel Xeon).", "r²SCAN and HSE06 bands of a free sheet in VASP, on 18×18 k-points (3 atoms): 241 s on 16 vCPUs (Intel Xeon).", "r²SCAN bands of a free sheet with spin–orbit coupling in VASP, on 36×36 k-points (3 atoms): 333 s on 16 vCPUs (AMD EPYC).", "r²SCAN+rVV10 search for the stack's spacing in VASP, on 2×2 k-points (75 atoms): 3,608 s on 60 vCPUs (Intel Xeon).", "r²SCAN+rVV10 relaxation of the stack in VASP, on 2×2 k-points (75 atoms): 1,682 s on 60 vCPUs (Intel Xeon).", "r²SCAN+rVV10 energy and dipole of the stack in VASP, on 2×2 k-points (75 atoms): 1,384 s on 60 vCPUs (Intel Xeon).", "r²SCAN+rVV10 energy and dipole of the stack's lower sheet in VASP, on 2×2 k-points (36 atoms): 2,526 s on 60 vCPUs (Intel Xeon).", "r²SCAN+rVV10 energy and dipole of the stack's upper sheet in VASP, on 2×2 k-points (39 atoms): 606 s on 60 vCPUs (Intel Xeon)."]}